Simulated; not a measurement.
{"series": "Permittivity and gap: anatase TiO₂ with 1 Lu for Ti in 8 formula units, made neutral, in the lowest arrangement found, stress-free", "what_changes": "what makes it neutral", "about": "These values are gathered from the members' own records, and the series may have further members that aren't given here. A pair of members is compared in the methods that have both. The methods disagree on it if two put it in opposite orders, each by more than any stated margin, and it's otherwise too close to tell if one is within that margin. Signs are counted likewise. A percentage is null where the mean size is within the margin. Agreement between methods doesn't show that they're right.", "quantities": [{"quantity": "1000 over the mean static permittivity", "methods_and_checks": ["DFT in VASP at 0 K, in small ordered cells, from structures that the learned potential PET-MAD proposed. Each functional has its own relaxations. A ferroelectric cell's permittivity is that of one frozen domain. So a dopant or strain that makes it more polar can lower it here, and yet raise it at room temperature, by bringing the Curie point nearer. No such permittivity has a check against measurements. Of the checks against measurements that bear on such cells, r²SCAN+rVV10 passed 1 and missed 3, as the members' records say. It missed the check of changes with doping and alloying. A doped cell is one arrangement in one shape of cell, either of which can decide the sign of a change."], "agreement": {"margin": 0.4, "all methods": {"on_each_pair's_order": {"agree": 1, "disagree": 2}}, "PBEsol against r²SCAN+rVV10": {"on_each_pair's_order": {"agree": 2, "disagree": 1}, "mean_difference": -2.53, "mean_absolute_difference_as_percent_of_the_mean_size": 13.4}}}, {"quantity": "the permittivity between fields of ±1 MV/cm along the most polarisable axis", "methods_and_checks": ["DFT in VASP at 0 K, in small ordered cells, from structures that the learned potential PET-MAD proposed. Each functional has its own relaxations. Of the checks against measurements that bear on such cells, r²SCAN+rVV10 passed none and missed 1, as the members' records say. A doped cell is one arrangement in one shape of cell, either of which can decide the sign of a change."], "agreement": {"margin": 2.6, "all methods": {"on_each_pair's_order": {"agree": 3, "disagree": 0}}, "PBEsol against r²SCAN+rVV10": {"on_each_pair's_order": {"agree": 3, "disagree": 0}, "mean_difference": 10.7, "mean_absolute_difference_as_percent_of_the_mean_size": 12.2}}}, {"quantity": "the gap, in eV", "methods_and_checks": ["DFT in VASP at 0 K, in small ordered cells, from structures that the learned potential PET-MAD proposed. Each functional has its own relaxations, but for the hybrids and any G₀W₀, which are on the r²SCAN+rVV10 structures. Of the checks against measurements that bear on such cells, HSE06 passed 1 and missed none, as the members' records say. A doped cell is one arrangement in one shape of cell, either of which can decide the sign of a change."], "agreement": {"margin": 0.02, "all methods": {"on_each_pair's_order": {"agree": 2, "disagree": 0, "too_close_to_tell": 1}}, "PBEsol against r²SCAN+rVV10": {"on_each_pair's_order": {"agree": 2, "disagree": 0, "too_close_to_tell": 1}, "mean_difference": -0.39, "mean_absolute_difference_as_percent_of_the_mean_size": 15.4}, "HSE06 against r²SCAN+rVV10": {"on_each_pair's_order": {"agree": 2, "disagree": 0, "too_close_to_tell": 1}, "mean_difference": 1.16, "mean_absolute_difference_as_percent_of_the_mean_size": 45.8}, "dielectric-dependent hybrid against r²SCAN+rVV10": {"on_each_pair's_order": {"agree": 2, "disagree": 0, "too_close_to_tell": 1}, "mean_difference": 1.14, "mean_absolute_difference_as_percent_of_the_mean_size": 45.1}}}]}